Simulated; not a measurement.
{"formula": "CsRbY2S4", "space_group": "P-6m2", "property": "electric field gradients and quadrupole couplings", "method": {"name": "r²SCAN+rVV10", "program": "dft", "known_error": "In our tests on 74 crystals, 83 quadrupole couplings of various elements lay typically 10% from the measured ones, and within 25% four times in five, though small ones can be far off."}, "notes": ["The gradients are for atoms at rest. Vzz is the tensor's principal value of largest size. A coupling is the size of eQVzz/h, for the isotope's tabulated quadrupole moment Q (Stone, IAEA, INDC(NDS)-0833, 2021). A site's number counts its element's sites in the structure's order.", "The remaining notes are on the crystal's structure and ground state.", "The gap in r²SCAN+rVV10 is typically 20 to 30% too narrow, by our tests."], "structure": {"cell": {"a": 4.051, "c": 15.622}, "sites": [["Cs", "1a", 0, 0, 0], ["Rb", "1d", "1/3", "2/3", 0.5], ["Y", "2i", "2/3", "1/3", 0.2566], ["S", "2g", 0, 0, 0.351], ["S", "2h", "1/3", "2/3", 0.1623]], "relaxed_in": "r²SCAN+rVV10", "starting_structure": "a calculated one from the Open Quantum Materials Database"}, "values": {"sites": {"Cs": {"Vzz_1e21_V_per_m2": -18.4, "asymmetry": 0.0, "isotope": "133Cs", "quadrupole_coupling_size_MHz": 1.53, "highest_NQR_line_MHz": 0.327}, "Rb": {"Vzz_1e21_V_per_m2": -7.22, "asymmetry": 0.0, "Vzz_axis": "along c", "isotope": "87Rb", "quadrupole_coupling_size_MHz": 23.3, "highest_NQR_line_MHz": 11.7}, "Y": {"Vzz_1e21_V_per_m2": 2.24, "asymmetry": 0.0}, "S1": {"Vzz_1e21_V_per_m2": -0.2, "asymmetry": 0.0, "isotope": "33S", "quadrupole_coupling_size_MHz": 0.337, "highest_NQR_line_MHz": 0.169}, "S2": {"Vzz_1e21_V_per_m2": -0.171, "asymmetry": 0.0, "isotope": "33S", "quadrupole_coupling_size_MHz": 0.287, "highest_NQR_line_MHz": 0.144}}}, "ground_state": {"method": "r²SCAN+rVV10", "program": "dft", "energy_above_hull_meV_per_atom": 0, "magnetic_order": "none"}, "run_times": {"this_property": ["r²SCAN+rVV10 single point with electric field gradients (8 atoms, 243 k-points): 19 s on 4 vCPUs (Intel Xeon)."]}}